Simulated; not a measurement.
{"material": "amorphous SiO₂/largely crystalline HfO₂ with an oxide layer of Te, at 10.9×10¹⁴ cations/cm²", "family": "thinner and thicker dipole layers between amorphous silica and largely crystalline hafnia", "design": {"dopant": "Te", "codopant": null, "share": 50, "cations": 12}, "added_cations_1e14_per_cm2": {"Te": 10.88}, "method": "Learned potentials made this structure. NEP89 quenched the two films, and PET-MAD relaxed them, and then, with every mass set to 25 u, melted the middle of the stack at 5000 K, held it at 3200 K for 4.5 ps, cooled it to 1400 K in 9 ps and then to 100 K, and relaxed it. r²SCAN at 500 eV (PAW, Γ point, dipole correction) then relaxed it for up to 12 steps, towards 0.12 eV/Å. Atoms tagged 0 stayed where the potentials put them, and those tagged 2 moved as one body. The undoped stacks' and crystalline oxides' values were calculated beforehand in the DFT code, with the same PAW files. A threshold shift is the vacuum step of a blank, which is the same stack with a layer of HfO₂, less this stack's. The blank's layer has as many cations as this one. What HSE06 adds to the blank is taken from a blank with eight. No cell was tested for whether bonds still join the silica to the hafnia.", "check_against_measurements": "At this dose the method failed its check. With La, Al and Y, mean shifts from the blank were 0.37 V off, where predicting no shift gives 0.29, though the three came out in the measured order. From the stack with no layer, which wasn't the check's zero, they were 0.20 V off. The measured values were interpolated or scaled from other doses, and the other elements and quantities are unchecked at this one. No measured shift was compared for Te.", "limits": "There is no silicon channel, gate metal or fixed charge, and the layer was put at the interface by hand. The potentials have no explicit long-range electrostatics. PET-MAD's energies favour large dipoles more than r²SCAN's do, so it probably exaggerates differences between layers. The slab's free faces can set its gap. The melt's height is fixed by an assumed volume for each oxide, which the added thickness mostly repeats.", "note": "This is one small glass. Its step scatters from glass to glass by 0.6 to 1.2 V, depending on the layer, so only the mean of many is a prediction. A state's shares are as the DFT code divides it among the atoms, and another division would give other shares.", "zero_of_the_shifts": "The blank only adds HfO₂ to HfO₂, which should shift nothing, yet its vacuum step lies 0.41 ± 0.05 V from that of the stack with no layer, for an unknown cause. So the zero of these shifts is unsure by about that much, and those from the blank were mostly more negative than the measured ones.", "threshold_shift_of_all_cells_V": {"mean": -0.941, "standard_error": 0.08, "cells": 128, "mean_from_the_stack_with_no_layer": -0.531}, "r2SCAN": {"vacuum_step_hafnia_less_silica_eV": -0.088, "slab_gap_eV": 2.06, "highest_filled_state_shares": {"O": 0.94, "Si": 0.0, "Hf": 0.05, "Te": 0.0}, "lowest_empty_state_shares": {"O": 0.43, "Si": 0.01, "Hf": 0.0, "Te": 0.56}, "threshold_shift_V": -1.895, "largest_force_left_eV_per_angstrom": 0.821, "dopants": {"Te": {"effective_coordination_number": 3.26, "oxygen_bond_angstrom": 1.932, "share_of_its_oxygens_on_Si": 0.33, "share_of_its_oxygens_on_Hf": 0.3}}, "Si_O_Si_bridges": 42, "oxygens_on_one_Si": 12, "O_O_bonds": 0}, "structure_from_the_learned_potentials": {"cell_angstrom": [10.5, 10.5, 32.0], "elements": "O Si O O O O O O O O O O O Si Si Si O O Si Si O O O O Si Si O Si Si O Si O Si O O O O Si O Si Si O O O Si O O O O O Si O O O O O O O Si O Si O Si O O Si Si Si Si O O O Hf O O Hf Hf O O O O O O O O O O O O Hf O O O Hf O Hf O O O O O O Hf O Hf O O Hf Hf Hf O O Hf O O O Hf Hf O O O O Hf O Hf Hf O Hf O Hf O Hf O O Hf Hf O O O Hf O O O Hf O O O Te O Te O Te Te O O Te Te O O O O O Te O O O O Te O O Te Te O O O Te O O Te O", "tags": "011001110001000011001101111100011001001110000010100101100001111000110011111211222221112122211112112122211122112122221122112121221122211222111212111111111111111111111111111111111111", "positions_angstrom": [[9.02, 7.674, 6.175], [10.073, 7.176, 11.514], [5.706, 5.989, 10.463], [6.569, 7.898, 8.784], [5.704, 0.952, 7.826], [3.747, 8.565, 15.626], [6.485, 7.986, 16.344], [2.44, 1.835, 9.761], [7.184, 9.766, 6.237], [5.627, 4.313, 5.608], [6.888, 3.154, 7.493], [1.613, 5.861, 14.665], [9.786, 10.264, 6.134], [10.114, 6.482, 6.513], [3.222, 9.884, 6.455], [6.782, 3.162, 5.865], [0.944, 7.244, 10.669], [9.485, 3.045, 12.506], [4.653, 4.762, 6.874], [9.652, 3.538, 6.149], [8.507, 4.573, 18.546], [3.566, 7.77, 10.569], [3.261, 10.345, 8.007], [5.645, 2.574, 9.901], [8.069, 3.092, 18.014], [4.775, 5.131, 11.419], [1.85, 9.548, 9.932], [2.129, 7.924, 9.831], [9.175, 4.836, 8.771], [6.327, 1.685, 5.374], [5.993, 0.391, 6.302], [7.341, 9.74, 10.623], [4.108, 7.923, 12.08], [0.166, 2.249, 6.008], [3.303, 5.57, 6.45], [9.282, 2.086, 17.79], [5.41, 5.811, 7.84], [2.508, 6.942, 6.867], [5.383, 8.902, 12.179], [5.324, 2.378, 11.484], [7.898, 8.64, 9.554], [2.224, 7.022, 8.459], [3.272, 8.268, 6.374], [9.987, 6.098, 8.105], [8.67, 9.215, 6.665], [1.891, 0.118, 5.833], [10.033, 5.595, 12.042], [4.352, 3.371, 7.711], [6.086, 1.086, 12.008], [10.084, 5.055, 5.702], [0.534, 0.724, 6.537], [9.806, 4.112, 10.047], [1.067, 7.062, 6.155], [3.743, 2.178, 11.857], [9.051, 1.726, 14.778], [8.748, 9.251, 8.287], [8.274, 3.358, 5.293], [9.363, 3.619, 7.732], [5.638, 2.512, 8.299], [3.517, 4.411, 10.634], [6.619, 10.006, 12.087], [5.606, 3.889, 12.125], [10.292, 4.065, 11.561], [4.597, 10.316, 5.734], [0.81, 0.624, 8.166], [6.348, 6.304, 9.04], [2.698, 2.98, 10.9], [3.436, 1.718, 15.519], [2.168, 0.381, 9.056], [7.698, 5.417, 9.035], [7.488, 10.003, 13.412], [1.342, 3.517, 11.593], [0.442, 7.553, 21.154], [2.125, 8.905, 21.149], [0.274, 0.937, 22.827], [1.996, 0.819, 26.274], [2.083, 10.359, 22.602], [8.988, 6.661, 21.014], [3.745, 7.218, 26.706], [3.745, 10.024, 26.647], [7.244, 10.026, 26.654], [7.247, 1.968, 26.705], [3.745, 4.775, 26.652], [5.359, 9.089, 21.107], [7.227, 3.702, 23.043], [3.72, 6.284, 22.905], [8.985, 4.822, 24.698], [2.524, 3.064, 15.086], [8.994, 7.543, 24.89], [8.994, 0.821, 26.277], [5.494, 10.07, 24.693], [9.883, 5.47, 16.393], [3.4, 5.545, 17.98], [5.436, 10.453, 22.584], [0.065, 8.841, 22.787], [1.996, 6.069, 26.279], [6.106, 5.811, 17.599], [7.247, 6.219, 22.767], [8.984, 10.07, 24.692], [5.221, 1.391, 20.903], [7.243, 4.777, 26.66], [5.494, 4.821, 24.697], [5.496, 0.82, 26.278], [9.016, 3.531, 21.169], [5.471, 5.075, 22.576], [7.278, 8.946, 23.032], [3.745, 1.966, 26.704], [0.246, 3.406, 25.178], [0.264, 2.431, 21.462], [2.134, 4.981, 22.631], [1.993, 4.817, 24.696], [7.331, 3.301, 16.514], [3.747, 8.655, 25.176], [1.996, 2.291, 24.887], [5.495, 7.542, 24.893], [1.993, 10.066, 24.691], [3.8, 7.71, 21.501], [8.979, 5.116, 22.542], [0.243, 10.025, 26.644], [0.246, 7.218, 26.704], [3.719, 0.864, 22.918], [4.966, 2.139, 15.715], [0.246, 8.654, 25.174], [0.352, 6.111, 22.631], [7.245, 3.411, 25.181], [8.963, 10.285, 22.543], [7.247, 7.219, 26.707], [3.746, 3.406, 25.178], [9.611, 0.902, 20.593], [7.048, 2.655, 21.147], [0.247, 1.966, 26.703], [8.994, 6.072, 26.282], [5.498, 2.293, 24.892], [5.75, 4.038, 20.952], [7.16, 7.707, 21.31], [5.496, 6.07, 26.282], [8.995, 2.294, 24.89], [0.244, 4.776, 26.65], [2.092, 1.294, 20.904], [2.03, 4.731, 19.242], [3.748, 3.784, 23.057], [1.995, 7.54, 24.889], [0.273, 3.628, 23.101], [7.245, 8.66, 25.178], [5.272, 9.792, 17.601], [7.189, 0.497, 16.233], [2.656, 1.221, 16.832], [5.71, 9.658, 15.749], [10.461, 8.623, 19.43], [9.623, 1.099, 13.038], [8.427, 9.322, 20.839], [5.573, 7.774, 18.124], [3.678, 1.428, 19.767], [5.431, 6.588, 21.002], [0.41, 5.944, 19.014], [7.101, 2.008, 15.104], [9.324, 6.207, 18.042], [7.107, 2.46, 19.104], [1.594, 3.87, 20.974], [0.84, 0.838, 13.558], [0.61, 0.368, 18.278], [2.274, 6.335, 20.764], [3.006, 4.687, 14.19], [2.895, 8.52, 12.992], [8.842, 7.642, 10.506], [3.433, 0.512, 14.388], [7.125, 7.903, 19.1], [2.386, 9.378, 14.638], [3.759, 8.905, 23.118], [0.142, 8.073, 15.694], [0.623, 1.835, 17.071], [10.156, 6.671, 14.665], [7.271, 1.003, 22.42], [10.173, 7.935, 12.935], [1.147, 3.257, 18.202], [4.806, 4.502, 17.295], [4.355, 6.314, 12.514], [3.641, 3.25, 19.321], [9.357, 10.116, 19.154], [4.343, 5.198, 15.447]]}, "structure_after_r2SCAN": {"cell_angstrom": [10.5, 10.5, 32.0], "elements": "O Si O O O O O O O O O O O Si Si Si O O Si Si O O O O Si Si O Si Si O Si O Si O O O O Si O Si Si O O O Si O O O O O Si O O O O O O O Si O Si O Si O O Si Si Si Si O O O Hf O O Hf Hf O O O O O O O O O O O O Hf O O O Hf O Hf O O O O O O Hf O Hf O O Hf Hf Hf O O Hf O O O Hf Hf O O O O Hf O Hf Hf O Hf O Hf O Hf O O Hf Hf O O O Hf O O O Hf O O O Te O Te O Te Te O O Te Te O O O O O Te O O O O Te O O Te Te O O O Te O O Te O", "tags": "011001110001000011001101111100011001001110000010100101100001111000110011111211222221112122211112112122211122112122221122112121221122211222111212111111111111111111111111111111111111", "positions_angstrom": [[9.02, 7.674, 6.175], [10.023, 7.214, 11.487], [5.679, 5.961, 10.446], [6.569, 7.898, 8.784], [5.704, 0.952, 7.826], [2.672, 8.776, 15.793], [5.374, 7.923, 16.432], [2.427, 1.824, 9.772], [7.184, 9.766, 6.237], [5.627, 4.313, 5.608], [6.888, 3.154, 7.493], [1.014, 5.832, 14.872], [9.786, 10.264, 6.134], [10.114, 6.482, 6.513], [3.222, 9.884, 6.455], [6.782, 3.162, 5.865], [0.881, 7.281, 10.621], [9.47, 3.197, 12.693], [4.653, 4.762, 6.874], [9.652, 3.538, 6.149], [7.762, 4.54, 18.367], [3.519, 7.746, 10.619], [3.261, 10.345, 8.007], [5.597, 2.515, 9.9], [7.141, 3.097, 17.95], [4.751, 5.116, 11.428], [1.863, 9.551, 9.928], [2.116, 7.92, 9.841], [9.175, 4.836, 8.771], [6.327, 1.685, 5.374], [5.993, 0.391, 6.302], [7.23, 9.789, 10.512], [4.053, 7.876, 12.146], [0.166, 2.249, 6.008], [3.303, 5.57, 6.45], [8.258, 1.982, 17.79], [5.41, 5.811, 7.84], [2.508, 6.942, 6.867], [5.378, 8.82, 12.162], [5.241, 2.35, 11.482], [7.866, 8.66, 9.535], [2.224, 7.022, 8.459], [3.272, 8.268, 6.374], [9.987, 6.098, 8.105], [8.67, 9.215, 6.665], [1.891, 0.118, 5.833], [10.005, 5.65, 12.007], [4.352, 3.371, 7.711], [5.947, 1.02, 12.023], [10.084, 5.055, 5.702], [0.534, 0.724, 6.537], [9.71, 4.09, 10.08], [1.067, 7.062, 6.155], [3.662, 2.199, 11.89], [7.996, 2.017, 14.578], [8.748, 9.251, 8.287], [8.274, 3.358, 5.293], [9.363, 3.619, 7.732], [5.638, 2.512, 8.299], [3.486, 4.404, 10.632], [6.543, 9.956, 11.998], [5.585, 3.852, 12.094], [10.204, 4.086, 11.612], [4.597, 10.316, 5.734], [0.81, 0.624, 8.166], [6.348, 6.304, 9.04], [2.634, 2.997, 10.904], [2.502, 1.738, 15.541], [2.168, 0.381, 9.056], [7.698, 5.417, 9.035], [7.576, 9.955, 13.21], [1.267, 3.531, 11.552], [-0.549, 7.526, 21.12], [1.11, 8.875, 21.107], [-0.746, 0.924, 22.792], [0.977, 0.8, 26.233], [1.069, 10.331, 22.573], [7.986, 6.597, 20.931], [2.726, 7.199, 26.665], [2.726, 10.006, 26.606], [6.225, 10.008, 26.613], [6.228, 1.949, 26.664], [2.727, 4.756, 26.611], [4.348, 9.076, 21.053], [6.198, 3.674, 22.973], [2.717, 6.274, 22.876], [7.967, 4.803, 24.657], [1.761, 3.124, 14.943], [7.976, 7.524, 24.85], [7.976, 0.802, 26.236], [4.475, 10.051, 24.652], [9.064, 5.898, 16.381], [2.502, 5.434, 18.048], [4.426, 10.428, 22.544], [-0.937, 8.821, 22.744], [0.977, 6.051, 26.238], [5.209, 5.797, 17.882], [6.259, 6.196, 22.73], [7.966, 10.052, 24.652], [4.211, 1.354, 20.81], [6.225, 4.759, 26.619], [4.476, 4.803, 24.656], [4.478, 0.801, 26.237], [7.997, 3.511, 21.111], [4.461, 5.061, 22.543], [6.26, 8.942, 22.99], [2.726, 1.947, 26.663], [-0.772, 3.387, 25.138], [-0.756, 2.41, 21.42], [1.145, 4.956, 22.599], [0.974, 4.798, 24.655], [6.436, 3.346, 16.442], [2.729, 8.636, 25.135], [0.978, 2.272, 24.846], [4.477, 7.524, 24.852], [0.974, 10.047, 24.65], [2.793, 7.685, 21.471], [7.978, 5.082, 22.504], [-0.776, 10.006, 26.603], [-0.772, 7.199, 26.663], [2.708, 0.848, 22.833], [4.023, 2.05, 15.931], [-0.773, 8.636, 25.134], [-0.656, 6.095, 22.573], [6.227, 3.392, 25.14], [7.961, 10.277, 22.522], [6.228, 7.2, 26.666], [2.728, 3.388, 25.137], [8.596, 0.892, 20.537], [6.014, 2.66, 21.094], [-0.772, 1.947, 26.662], [7.975, 6.053, 26.241], [4.479, 2.274, 24.852], [4.686, 4.023, 20.902], [6.181, 7.689, 21.309], [4.478, 6.052, 26.241], [7.977, 2.276, 24.849], [-0.774, 4.757, 26.609], [1.062, 1.246, 20.848], [1.014, 4.671, 19.205], [2.729, 3.764, 23.003], [0.977, 7.521, 24.848], [-0.754, 3.618, 23.043], [6.226, 8.641, 25.138], [4.354, 9.824, 17.696], [6.289, 0.48, 16.058], [1.632, 1.319, 16.82], [4.643, 9.621, 15.866], [9.465, 8.578, 19.345], [8.935, 1.223, 13.086], [7.511, 9.269, 20.827], [4.586, 7.732, 18.238], [2.643, 1.314, 19.734], [4.442, 6.584, 20.964], [-0.54, 6.0, 19.021], [6.059, 2.051, 15.088], [8.363, 6.299, 18.116], [6.06, 2.636, 19.02], [0.59, 3.832, 20.925], [-0.145, 0.722, 14.073], [-0.372, 0.369, 18.259], [1.294, 6.293, 20.738], [2.454, 4.763, 14.327], [2.944, 8.476, 13.144], [8.778, 7.674, 10.492], [2.575, 0.576, 14.376], [6.159, 7.938, 19.13], [1.631, 9.355, 14.367], [2.746, 8.896, 23.068], [-0.174, 8.258, 15.59], [-0.395, 1.802, 17.024], [9.708, 6.818, 14.682], [6.267, 0.981, 22.334], [10.087, 8.001, 12.876], [0.087, 3.28, 18.119], [4.002, 4.393, 17.627], [4.334, 6.267, 12.528], [2.597, 3.127, 19.251], [8.375, 10.087, 19.13], [3.714, 5.028, 15.678]]}, "run_times": ["melt and quench of 2 cells with the learned potential PET-MAD, 64 runs (180 atoms): 2,871 to 10,060 s each on 4 vCPUs (AMD EPYC, Intel Xeon).", "r²SCAN relaxation, 128 runs (180 atoms): 181 to 1,734 s each on 16 vCPUs (AMD EPYC, Intel Xeon).", "HSE06 single point, 4 runs (180 atoms): 1,315 to 2,470 s each on 16 vCPUs (Intel Xeon)."]}